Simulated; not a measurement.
{"formula": "ZrAu3Zn", "space_group": "C2/m", "property": "plasma frequency and Fermi velocity", "method": {"name": "r²SCAN", "program": "The DFT code and BoltzTraP2 26.3.1", "known_error": "In our tests on 28 metals, its plasma frequencies missed the measured ones by 13% in the median and were mostly too high, most of all in the magnets Fe and FeSn, at 1.7 and 2.6 times the measured."}, "notes": ["BoltzTraP2 interpolated the bands from 1684 irreducible k-points. The sums over the Fermi surface are at 300 K, without spin–orbit coupling. The plasma frequency is Drude's, unscreened. All electrons are taken to have one mean free path λ, which isn't calculated. Correlations that make electrons heavier are left out."], "structure": {"cell": {"a": 14.506, "b": 4.921, "c": 4.959, "beta": 92.46}, "sites": [["Zr", "4i", 0.1503, 0, 0.2718], ["Au", "4i", 0.051, 0, 0.7573], ["Au", "4i", 0.2496, 0, 0.7864], ["Au", "4i", 0.4483, 0, 0.7488], ["Zn", "4i", 0.3579, 0, 0.2597]], "relaxed_in": "r²SCAN", "starting_structure": "a calculated one from the Alexandria database"}, "values": {"plasma_frequency_eV": 3.93, "rms_fermi_velocity_1e5_m_per_s": 6.5, "resistivity_times_mean_free_path_1e-16_ohm_m2": 22.4, "lowest_plasma_frequency_eV": 2.73, "highest_plasma_frequency_eV": 4.69, "resistivity_times_mean_free_path_along_best_axis_1e-16_ohm_m2": 17.1, "resistivity_times_mean_free_path_along_worst_axis_1e-16_ohm_m2": 37.9}, "ground_state": {"method": "r²SCAN", "program": "dft", "energy_above_hull_meV_per_atom": 13, "magnetic_order": "none"}, "notes_on_the_results": {"notes": ["The plasma frequency is 4.69 eV along b, 4.10 at 2° from c and 2.73 at 2° from the normal to the bc plane, with a root mean square of 3.93. On their own k-mesh, these sums have 0.25 states per eV and atom at the Fermi level.", "The resistivity times λ is 17.1 × 10⁻¹⁶ Ω m² along b, 20.2 along c and 37.9 normal to the bc plane, with a harmonic mean of 22.4.", "The remaining notes are on the crystal's structure and ground state.", "The crystal's relaxation began in space group P-1 with 10 atoms in the primitive cell, and ended within 0.03 Å of the higher symmetry of space group C2/m."]}, "run_times": {"this_property": ["r²SCAN single point with band energies, 6 runs (10 atoms, 270 k-points): from 27 s (bands at 211 k-points) to 59 s (bands at 320 k-points) on 16 vCPUs (Intel Xeon), summing to 3.6 min.", "BoltzTraP2, band interpolation and Boltzmann transport, 3 runs (10 atoms, 5 bands): from 6 s (211 irreducible k-points) to 15 s (1,684 irreducible k-points) on 4 vCPUs (AMD EPYC), summing to 29 s.", "Together these used 60 vCPU-minutes."]}}